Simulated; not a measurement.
{"formula": "Cs4Hg2ZnBi2", "space_group": "C2/m", "property": "relaxed structure and formation energy", "method": {"name": "r²SCAN+rVV10", "program": "dft"}, "notes": ["The values with spin–orbit coupling rest on a further run, with no atom moved. All the others leave it out.", "The hull is built from a list of measured and predicted phases of these elements, in the same method. Most of those were relaxed by a learned potential and then loosely by DFT, which in a few left the potential's cell as it was.", "Without spin–orbit coupling, which lowers free atoms of Tl, Pb, Bi and Po, the cohesive energy is too high.", "Our list of phases has no other structure of this formula, so none was compared.", "Its two gaps alone don't show whether spin–orbit coupling has inverted the bands.", "Without spin–orbit coupling, the gap in r²SCAN+rVV10 of a compound of Pb, Bi or Po can be far wider than the real one, as it is in PbTe and Bi₂Te₃.", "With spin–orbit coupling a gap in r²SCAN+rVV10 is usually too narrow, unless the bands are inverted, so it needn't be nearer the real one than the gap without."], "structure": {"cell": {"a": 13.347, "b": 9.773, "c": 6.107, "beta": 89.47}, "sites": [["Cs", "8j", 0.1141, 0.2648, 0.7006], ["Hg", "4i", 0.3359, 0, 0.8142], ["Zn", "2a", 0, 0, 0], ["Bi", "4i", 0.1641, 0, 0.2087]], "relaxed_in": "r²SCAN+rVV10", "before_relaxation": {"source": "a calculated one from the Alexandria database", "space_group": "C2/m", "cell": {"a": 13.943, "b": 10.281, "c": 6.196, "beta": 92.23}, "sites": [["Cs", "8j", 0.1216, 0.2545, 0.7066], ["Hg", "4i", 0.3344, 0, 0.804], ["Zn", "2a", 0, 0, 0], ["Bi", "4i", 0.1669, 0, 0.2068]]}}, "values": {"formation_energy_eV_per_atom": -0.38, "energy_above_hull_meV_per_atom": 55, "cohesive_energy_eV_per_atom": 1.64, "band_gap_eV": 0.77, "gap_is_direct": false, "least_direct_gap_eV": 1.09, "density_g_per_cm3": 5.9, "volume_Å3_per_atom": 44.26, "magnetic_order": "none", "formation_energy_with_spin_orbit_eV_per_atom": -0.373, "band_gap_with_spin_orbit_eV": 0.52, "least_direct_gap_with_spin_orbit_eV": 0.91, "dimensions_of_bonding": 3, "is_polar": false, "nearest_neighbours_Å": {"Zn–Bi": 2.54, "Hg–Bi": 3.31, "Cs–Zn": 3.51}, "neighbours": {"Cs": "1 Zn at 3.51 Å, 3 Bi (1 at 3.79, 1 at 4.02 and 1 at 4.10 Å), 4 Hg at 3.81 to 4.42 Å and 2 Cs at 3.93 and 4.37 Å [1 more Bi at 4.55 Å]", "Hg": "1 Bi at 3.31 Å and 8 Cs at 3.81 to 4.42 Å [1 more Bi at 4.37 Å]", "Zn": "2 Bi at 2.54 Å (180° apart) and 4 Cs at 3.51 Å", "Bi": "1 Zn at 2.54 Å, 1 Hg at 3.31 Å (Zn–Bi–Hg 103°) and 6 Cs (2 at 3.79, 2 at 4.02 and 2 at 4.10 Å) [2 more Cs at 4.55 Å]"}, "lowest_mixture_of_other_formulas": [{"formula": "Cs4ZnBi2", "space_group": "C222_1", "share_of_atoms": 0.597, "formation_energy_eV_per_atom": -0.524, "structure_is_by_analogy": true}, {"formula": "Cs5Hg19", "space_group": "I4/m", "share_of_atoms": 0.248, "formation_energy_eV_per_atom": -0.244, "structure_is_from": "the Materials Project"}, {"formula": "CsZnBi", "space_group": "P-6m2", "share_of_atoms": 0.077, "formation_energy_eV_per_atom": -0.382, "structure_is_from": "OQMD"}, {"formula": "CsHgBi", "space_group": "P6_3/mmc", "share_of_atoms": 0.077, "formation_energy_eV_per_atom": -0.41, "structure_is_from": "OQMD"}], "energy_above_that_mixture_meV_per_atom": 55}, "notes_on_the_results": {"notes": ["DFT reaches this structure both by itself and after a learned potential has taken the relaxation's first steps. No distortion of lower symmetry was looked for, except any that an order of spins or orbitals brings, so the crystal may be unstable against one.", "The formation energy is relative to bcc Cs, solid Hg, hcp Zn and rhombohedral Bi.", "No moments survive from a start with parallel spins.", "The band gap is indirect, from a point near k = (0.54, 0.17, 0.35) to the zone-boundary point k = (1, 0, 0). The least direct gap lies at the zone-boundary point k = (1, 0, 0). Here k is in the reciprocal axes of the conventional cell."], "on_the_method": {"known_error": "On compounds with a large volume per atom in our tests, it missed measured formation enthalpies by 0.06 eV per atom and volumes by 1.7% on average. Its competing phases and elements may have used any of our builds. Put on one zero, their energies agreed within 0.13 meV per atom in nine of ten, but about one magnetic run in fifty ended in another state."}}, "run_times": {"relaxation_and_ground_state": ["The learned potential PET-MAD, first guess at the structure, which DFT may not use (9 atoms): 19 s on 4 vCPUs (AMD EPYC).", "r²SCAN+rVV10 single point, 3 runs (9 atoms): from 6 s (30 k-points) to 9 s (24 k-points, spin-polarised) on 4 vCPUs (AMD EPYC), summing to 23 s.", "r²SCAN+rVV10 single point, 2 runs (9 atoms, 128 k-points): 5 to 8 s each on 16 vCPUs.", "r²SCAN+rVV10 relaxation, 3 runs (9 atoms): from 6 s (90 k-points, 2 steps) to 14 s (50 k-points, 7 steps) on 16 vCPUs, summing to 30 s.", "r²SCAN+rVV10 single point with band energies, 3 runs (9 atoms, 72 k-points): from 4 s (bands at 20 k-points) to 19 s (bands at 104 k-points) on 16 vCPUs, summing to 30 s.", "r²SCAN+rVV10+SOC single point with band energies, 2 runs (9 atoms, 30 k-points): 8 s (bands at 13 k-points) and 35 s (with a search for the band edges over many further k-points) on 16 vCPUs.", "Together these used 34 vCPU-minutes."]}}